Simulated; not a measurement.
{"formula": "CsLiIn2I8", "space_group": "P-3", "property": "orbital make-up of the electronic states", "method": {"name": "r²SCAN+rVV10, with Löwdin's projections of the states", "program": "our DFT code", "known_error": "In our tests on 61 crystals, our DFT code and VASP agreed within 0.05 eV on a centre and 1 point on a share nine times in ten, but another choice of orbitals often changes a share by 10 to 60% of itself, and typically moves a centre by 0.1 eV, or by 0.3 for an early metal's d and 0.7 for a metal's p."}, "notes": ["Our DFT code projects the states on free atoms' orbitals, made orthogonal by Löwdin's method, and our own script averages over energy, so counts and shares are approximate.", "A shell's centre is the mean energy of the middle 80% of its filled states, over all its element's atoms, and its marks are the means around their 10% and 90% points. Its count includes its share of the bonds, so a formally empty shell has one too.", "Energies are from the valence-band top, and states are counted down to −17 eV. A shell may have gaps between its marks, so its centre is a mean and needn't be a level. Weight in a distant band can pull a mark far out, and the centre too.", "The shares of the highest filled and the lowest empty state are means over any states that are degenerate with them. Those within 0.3 eV can differ, since a flatter band nearby can outweigh that state.", "The rest of the states lies in shells that aren't named, such as most elements' outer s, or in no orbital, as between the atoms. Most metals' empty p shells aren't projected on, so their neighbours' counts and shares take in part of that weight.", "The empty d shell of Cs isn't projected on, so the other atoms' shares take in part of that weight.", "These states are calculated without spin–orbit coupling, which would split Cs 5p, I 5p and In 5p.", "The remaining notes are on the crystal's structure and ground state.", "The gap of a halide in r²SCAN+rVV10 is typically 25 to 35% too narrow, by our tests.", "With spin–orbit coupling a gap in r²SCAN+rVV10 is usually too narrow, so it needn't be nearer the real one than the gap without."], "values": {"filled_shells": {"Cs 5p": {"electrons_per_atom": 6.0, "centre_eV": -7.34, "lower_mark_eV": -7.4, "upper_mark_eV": -7.3}, "In 5s": {"electrons_per_atom": 1.0, "centre_eV": -5.63, "lower_mark_eV": -11.9, "upper_mark_eV": -4.4}, "In 5p": {"electrons_per_atom": 1.6, "centre_eV": null, "lower_mark_eV": null, "upper_mark_eV": -1.3}, "I 5p": {"electrons_per_atom": 5.3, "centre_eV": -1.24, "lower_mark_eV": -3.0, "upper_mark_eV": -0.2}}, "shares_within_0.3_eV_of_the_valence_band_top_percent": {"I 5p": 98, "the rest": 1}, "shares_within_0.3_eV_of_the_conduction_band_bottom_percent": {"I 5p": 48, "In 5s": 42, "In 5p": 1, "the rest": 9}, "shares_of_the_highest_filled_state_percent": {"I 5p": 99, "the rest": 1}, "shares_of_the_lowest_empty_state_percent": {"I 5p": 39, "In 5s": 38, "the rest": 23}}, "structure": {"cell": {"a": 7.394, "c": 10.451}, "sites": [["Cs", "1a", 0, 0, 0], ["Li", "1b", 0, 0, 0.5], ["In", "2d", "1/3", "2/3", 0.2573], ["I", "2d", "1/3", "2/3", -0.0039], ["I", "6g", 0.022, 0.334, 0.6676]], "relaxed_in": "r²SCAN+rVV10", "starting_structure": "a calculated one from the Alexandria database"}, "ground_state": {"method": "r²SCAN+rVV10", "program": "our DFT code", "energy_above_hull_meV_per_atom": 0, "magnetic_order": "none"}, "notes_on_the_results": {"notes": ["Part of In 5p lies far down, among the s bands, which pull its lower mark down to −11.5 eV, and can pull its centre too, which comes out at −4.63 eV, so neither is given as a value.", "The highest energy at which Cs 5p holds most of the states is −7.27 eV, and the next band begins 2.45 eV above that."]}, "run_times": {"this_property": ["Our DFT code, r²SCAN+rVV10 single point with density of states (12 atoms, 48 k-points, 486-point k-mesh for the density of states): 42 s on 16 vCPUs (Intel Xeon)."]}}